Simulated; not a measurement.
{"formula": "Sr2Bi2O5", "space_group": "Pnma", "property": "Seebeck coefficient against doping and temperature", "of": {"carriers": "holes"}, "method": {"name": "Boltzmann equation at a constant relaxation time, on HSE06's bands with spin–orbit coupling, as our own script fitted them to its levels and r²SCAN's", "program": "The DFT code and BoltzTraP2 26.3.1", "known_error": "In our only tests with gaps over 1 eV in r²SCAN, on three oxides and TiCoSb, whose gaps reach 2.2 eV, it fell short of all 14 measured coefficients, typically by a third. Our checks add no k-points between the lines that a note describes, so a value can occasionally be off by several times what they show, above all where many bands cross near an edge, as in a supercell."}, "notes": ["Each mass is that of one parabolic band with as many holes and the same conductivity or Seebeck coefficient.", "While one sign of carrier conducts, the coefficient depends on how the relaxation time changes with energy, and not on its length. The second set of values has scattering in proportion to the density of states, which in doped crystals missed measurements by more, nearly always falling short, and sometimes had the wrong sign.", "Doping only moves the Fermi level in the static crystal's bands, which is crude at 10²¹ per cm³. Phonon drag and polarons are left out, and whether the crystal can be so doped or so heated isn't calculated."], "caution": "Some of these results are doubtful; see the notes after them.", "structure": {"cell": {"a": 14.389, "b": 6.184, "c": 7.671}, "sites": [["Sr", "4c", 0.0533, 0.25, 0.1233], ["Sr", "4c", 0.0661, 0.25, 0.6267], ["Bi", "4c", 0.3089, 0.25, 0.3691], ["Bi", "4c", 0.3162, 0.25, 0.8837], ["O", "4c", 0.2582, 0.25, 0.6283], ["O", "8d", 0.0863, 0.5102, 0.3674], ["O", "8d", 0.0928, 0.511, 0.8821]], "relaxed_in": "r²SCAN", "starting_structure": "a calculated one from the Materials Project"}, "values": {"net_doping_per_cm3": [1e+18, 1e+19, 1e+20, 1e+21], "seebeck_coefficient_microvolt_per_K": {"300 K": [622, 424, 227, 71], "600 K": [704, 505, 309, 136], "900 K": [751, 553, 356, 167]}, "seebeck_coefficient_with_scattering_by_density_of_states_microvolt_per_K": {"300 K": [600, 402, 206, 32], "600 K": [667, 468, 271, 97], "900 K": [716, 518, 321, 140]}, "seebeck_coefficient_by_axis_microvolt_per_K": {"a": {"300 K": [null, null, null, null], "600 K": [null, null, null, null], "900 K": [null, null, null, null]}, "b": {"300 K": [610, 412, 213, 17], "600 K": [652, 454, 254, 42], "900 K": [675, 477, 277, 67]}, "c": {"300 K": [624, 426, 229, 77], "600 K": [710, 512, 316, 142], "900 K": [758, 559, 362, 172]}}, "conductivity_over_relaxation_time_1e18_per_ohm_m_s": {"300 K": [0.02, 0.2, 2.0, 17], "600 K": [0.018, 0.18, 1.8, 17], "900 K": [0.017, 0.17, 1.7, 16]}, "conductivity_over_relaxation_time_by_axis_1e18_per_ohm_m_s": {"a": {"300 K": [null, null, null, null], "600 K": [null, null, null, null], "900 K": [null, null, null, null]}, "b": {"300 K": [0.008, 0.08, 0.78, 4.8], "600 K": [0.0058, 0.058, 0.56, 3.4], "900 K": [0.004, 0.04, 0.38, 2.5]}, "c": {"300 K": [0.051, 0.51, 5.1, 46], "600 K": [0.049, 0.49, 4.8, 47], "900 K": [0.047, 0.47, 4.7, 46]}}, "fermi_level_below_the_valence_band_top_eV": {"300 K": [-0.13, -0.07, 0.0, 0.13], "600 K": [-0.3, -0.18, -0.06, 0.11], "900 K": [-0.5, -0.32, -0.14, 0.08]}, "conductivity_mass_in_electron_masses": {"300 K": [1.4, 1.4, 1.4, 1.6], "600 K": [1.5, 1.5, 1.5, 1.7], "900 K": [1.6, 1.6, 1.7, 1.7]}, "seebeck_mass_in_electron_masses": {"300 K": [2.7, 2.7, 2.6, 2.4], "600 K": [2.5, 2.5, 2.5, 2.6], "900 K": [2.5, 2.5, 2.4, 2.4]}, "highest_power_factor_over_relaxation_time_1e10_W_per_m_K2_s": {"300 K": 11, "600 K": 31, "900 K": 45}, "doping_at_that_power_factor_per_cm3": {"300 K": 2e+20, "600 K": 1e+21, "900 K": 1e+21}, "seebeck_coefficient_at_that_power_factor_microvolt_per_K": {"300 K": 167, "600 K": 136, "900 K": 167}, "gap_of_these_bands_eV": 3.16}, "ground_state": {"method": "r²SCAN", "program": "dft", "energy_above_hull_meV_per_atom": 0, "magnetic_order": "none"}, "notes_on_the_results": {"notes": ["The bands are r²SCAN's, corrected by a fit to HSE06's own levels at 35 k-points. Near the edges the fit misses a point that is left out of it by about 3 meV, on average.", "The bands have a gap of 3.16 eV, against a gap of 2.62 eV in r²SCAN with spin–orbit coupling.", "The sums count the calculated bands' states within 1.2 eV of the band edges, with BoltzTraP2's limit on the Fermi function's argument (fd._FD_XMAX) set to 60. For the second set, our script finds the mean squared velocity at each energy in bins of 0.005 meV, on up to eight randomly shifted k-meshes.", "BoltzTraP2 interpolated the bands from 603 k-points that symmetry leaves distinct, and misses further points near the edges by about 2 meV. The crystal's lattice planes lie up to 14.4 Å apart, so each k-point near a band edge was put on a line of 16 across the zone, at right angles to those planes. As a check, the sums were repeated with lines of half as many, and with a Fourier series that is smoother from one line to the next, each time with other random shifts. That changes the given tables of Seebeck coefficients and conductivities by 4% or less, with a coefficient's size taken as at least 86 μV/K and at most 500. The values along an axis are null wherever it conducts under 2% as well as the best, since the fit's errors of a few meV can exceed the bands' own dispersion along it.", "The values without an axis are for grains of all orientations side by side. It can conduct under 5% as well along a as it does at best, so the coefficient there is of little use.", "The highest power factor is sought among the dopings of 10¹⁷ to 10²¹ per cm³ that give the coefficient the carriers' own sign, and leave the Fermi level within 0.5 eV of the gap. At 600 and 900 K it is still rising at one of those limits.", "The remaining notes are on the crystal's structure and ground state.", "Only estimates put some other structures of this formula higher, so one may still be lower. They rest partly on a stored DFT result in the DFT code's r²SCAN+rVV10, shifted by a fit to the scale of the DFT code's r²SCAN, and partly on a structure that a learned potential relaxed, and DFT didn't.", "Without spin–orbit coupling, a wide gap in r²SCAN of an oxide of Bi is typically within about 10% of the measured edge of absorption."]}, "run_times": {"this_property": ["r²SCAN+SOC single point with band energies, 16 runs (36 atoms, 18 k-points): from 44 s (bands at 5 k-points) to 4.4 min (bands at 46 k-points) on 16 vCPUs, summing to 33 min.", "Gaussian-process model of a hybrid's correction to the bands, 3 runs: 2 s each on 4 vCPUs (Intel Xeon), summing to 6 s.", "HSE06+SOC single point with band energies, 5 runs (36 atoms, 8 k-points, bands at 6 k-points, light settings): 12 to 19 min each on 8 vCPUs (AMD EPYC), summing to 80 min.", "BoltzTraP2, band interpolation and Boltzmann transport, 3 runs (36 atoms, 21 bands): from 11 s (315 irreducible k-points) to 23 s (603 irreducible k-points) on 4 vCPUs (AMD EPYC), summing to 51 s.", "Together these used 20 vCPU-hours."]}}